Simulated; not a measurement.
{"formula": "Ta2O3(SeO4)2", "space_group": "R-3m", "property": "infrared spectrum", "method": {"name": "r²SCAN+rVV10, from the harmonic vibrations at Γ and the Born charges, with the response to a field in r²SCAN", "program": "dft", "known_error": "In our tests of r²SCAN on 200 measured infrared and Raman lines of 41 crystals, half of the frequencies were within 1.6% and nine in ten within 7%, soft ones worst, but no intensity was compared with a measurement."}, "notes": ["By symmetry, the optical modes are 5A1g + 6Eg, seen in Raman spectra alone; 6A2u + 8Eu, seen in infrared spectra alone; and 2A1u + A2g, seen in neither.", "Only a few kinds of bond are examined in naming a mode's motion, so it may also stretch others.", "The lines are at their harmonic, transverse frequencies, and a negative one is imaginary. Stability away from Γ wasn't calculated. Intensities are areas, averaged over directions and for a mole of the formula as it's written. A relative one has the largest as 100, and is null where symmetry forbids the line. Brackets give the direction of the field that is absorbed. Only the main shares of the kinetic energy are given.", "The values leave out spin–orbit coupling.", "The remaining notes are on the crystal's structure and ground state.", "In a wide-gap oxide of Ti, V, Nb, Ta, Mo or W, the gap in r²SCAN+rVV10 is typically 0 to 15% below the measured edge of absorption, by our tests."], "values": {"infrared_active_lines": 14, "strongest_line_cm-1": null, "as_calculated_for_the_unstable_structure": {"strongest_line_cm-1": 650, "its_intensity_km_per_mol": 8060, "total_intensity_km_per_mol": 22808, "highest_polar_longitudinal_frequency_cm-1": 1085, "lines": [{"frequency_cm-1": -61, "symmetry": "A1u", "relative_intensity": null, "raman_active": false, "kinetic_energy": "O 100%"}, {"frequency_cm-1": -58, "symmetry": "Eu (⊥ c)", "relative_intensity": 0, "raman_active": false, "kinetic_energy": "O 90%"}, {"frequency_cm-1": 91, "symmetry": "Eg", "relative_intensity": null, "raman_active": true, "kinetic_energy": "O 71%, Se 25%"}, {"frequency_cm-1": 123, "symmetry": "A2g", "relative_intensity": null, "raman_active": false, "kinetic_energy": "O 100%", "motion": "turns SeO₄ groups"}, {"frequency_cm-1": 135, "symmetry": "Eu (⊥ c)", "relative_intensity": 40, "raman_active": false, "kinetic_energy": "O 54%, Ta 38%"}, {"frequency_cm-1": 171, "symmetry": "A1g", "relative_intensity": null, "raman_active": true, "kinetic_energy": "Se 45%, O 31%, Ta 23%", "motion": "shifts SeO₄ groups"}, {"frequency_cm-1": 183, "symmetry": "Eg", "relative_intensity": null, "raman_active": true, "kinetic_energy": "O 72%, Se 22%", "motion": "turns SeO₄ groups"}, {"frequency_cm-1": 186, "symmetry": "A1u", "relative_intensity": null, "raman_active": false, "kinetic_energy": "O 100%"}, {"frequency_cm-1": 196, "symmetry": "Eu (⊥ c)", "relative_intensity": 10, "raman_active": false, "kinetic_energy": "O 97%"}, {"frequency_cm-1": 219, "symmetry": "A2u (∥ c)", "relative_intensity": 5, "raman_active": false, "kinetic_energy": "Ta 42%, O 30%, Se 28%", "motion": "shifts SeO₄ groups"}, {"frequency_cm-1": 247, "symmetry": "Eg", "relative_intensity": null, "raman_active": true, "kinetic_energy": "Ta 85%"}, {"frequency_cm-1": 280, "symmetry": "Eu (⊥ c)", "relative_intensity": 8, "raman_active": false, "kinetic_energy": "O 96%", "motion": "bends SeO₄ groups"}, {"frequency_cm-1": 287, "symmetry": "A1g", "relative_intensity": null, "raman_active": true, "kinetic_energy": "Ta 73%, Se 22%"}, {"frequency_cm-1": 317, "symmetry": "A2u (∥ c)", "relative_intensity": 10, "raman_active": false, "kinetic_energy": "O 75%, Se 24%", "motion": "bends SeO₄ groups"}, {"frequency_cm-1": 317, "symmetry": "Eg", "relative_intensity": null, "raman_active": true, "kinetic_energy": "O 99%", "motion": "bends SeO₄ groups"}, {"frequency_cm-1": 379, "symmetry": "Eu (⊥ c)", "relative_intensity": 3, "raman_active": false, "kinetic_energy": "O 93%"}, {"frequency_cm-1": 395, "symmetry": "Eu (⊥ c)", "relative_intensity": 2, "raman_active": false, "kinetic_energy": "O 59%, Se 38%", "motion": "bends SeO₄ groups"}, {"frequency_cm-1": 395, "symmetry": "A1g", "relative_intensity": null, "raman_active": true, "kinetic_energy": "O 86%", "motion": "bends SeO₄ groups"}, {"frequency_cm-1": 408, "symmetry": "Eg", "relative_intensity": null, "raman_active": true, "kinetic_energy": "O 58%, Se 38%", "motion": "bends SeO₄ groups"}, {"frequency_cm-1": 408, "symmetry": "A2u (∥ c)", "relative_intensity": 0, "raman_active": false, "kinetic_energy": "O 93%"}, {"frequency_cm-1": 650, "symmetry": "Eu (⊥ c)", "relative_intensity": 100, "raman_active": false, "kinetic_energy": "O 99%", "motion": "stretches Ta–O"}, {"frequency_cm-1": 798, "symmetry": "Eu (⊥ c)", "relative_intensity": 61, "raman_active": false, "kinetic_energy": "O 86%", "motion": "stretches Se–O antisymmetrically"}, {"frequency_cm-1": 802, "symmetry": "Eg", "relative_intensity": null, "raman_active": true, "kinetic_energy": "O 86%", "motion": "stretches Se–O antisymmetrically"}, {"frequency_cm-1": 879, "symmetry": "A2u (∥ c)", "relative_intensity": 40, "raman_active": false, "kinetic_energy": "O 94%", "motion": "stretches Se–O"}, {"frequency_cm-1": 969, "symmetry": "A1g", "relative_intensity": null, "raman_active": true, "kinetic_energy": "O 97%", "motion": "stretches Se–O symmetrically"}, {"frequency_cm-1": 992, "symmetry": "A2u (∥ c)", "relative_intensity": 4, "raman_active": false, "kinetic_energy": "O 88%", "motion": "stretches Se–O"}, {"frequency_cm-1": 1024, "symmetry": "A1g", "relative_intensity": null, "raman_active": true, "kinetic_energy": "O 81%, Se 19%", "motion": "stretches Se–O antisymmetrically"}, {"frequency_cm-1": 1084, "symmetry": "A2u (∥ c)", "relative_intensity": 0, "raman_active": false, "kinetic_energy": "O 94%", "motion": "stretches Ta–O"}]}}, "structure": {"cell": {"a": 5.44, "c": 24.887}, "sites": [["Ta", "6c", 0, 0, 0.1246], ["Se", "6c", 0, 0, 0.3822], ["O", "6c", 0, 0, 0.3184], ["O", "9d", 0.5, 0, 0.5], ["O", "18h", 0.1619, 0.8381, 0.5923]], "relaxed_in": "r²SCAN+rVV10", "starting_structure": "a calculated one, made by putting other elements into a structure from the Materials Project or the Crystallography Open Database and relaxing it with the learned potential PET-OMat"}, "ground_state": {"method": "r²SCAN+rVV10", "program": "dft", "energy_above_hull_meV_per_atom": 37, "magnetic_order": "none"}, "notes_on_the_results": {"notes": ["No line or strength counts as a value, since the structure is unstable.", "The Born charges, as means over directions and each element's atoms, are 8.08 for Ta, 4.63 for Se and −2.31 for O. A line's dipole needn't follow from the mean Born charges, since their principal values run from −6.99 to −1.00 for O.", "An imaginary frequency means that in r²SCAN+rVV10 the crystal would distort along that vibration. Moving the atoms along the vibration at 61i cm⁻¹ would lower the space group to R32."]}, "run_times": {"this_property": ["r²SCAN+rVV10 finite-difference Γ-point phonons with their ground state (15 atoms, 49 k-points): 34 s on 16 vCPUs (AMD EPYC).", "r²SCAN DFPT permittivity and Born charges with their ground state (15 atoms, 49 k-points, further k-points of its own for the field's response): 16 s on 16 vCPUs (AMD EPYC).", "Together these used 13 vCPU-minutes."]}}